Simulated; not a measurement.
{"formula": "InSiPo", "space_group": "R-3m", "property": "band gap", "method": {"name": "HSE06, without phonons or spin–orbit coupling, but for the values that name the coupling", "program": "dft", "known_error": "We have no test against measurement on compounds of Po or At, and in our tests on 56 of Tl, Pb or Bi, HSE06 without spin–orbit coupling missed the measured gap by 0.5 eV on average, and was usually too wide."}, "notes": ["The change that spin–orbit coupling makes to the gap is from HSE06 made self-consistent with it.", "In our tests on 16 gaps under 4 eV, HSE06 with the coupling was 0.2 eV narrower than measured on average, and it can be 1 eV narrower in an ionic crystal.", "Coordinates of k are in the reciprocal axes of the conventional cell.", "The remaining notes are on the crystal's structure and ground state.", "Nearly all the compounds of Po from which the hull is built are copies of like elements' compounds, so a missing competing phase is likelier than usual."], "caution": "Some of these results are doubtful; see the notes after them.", "structure": {"cell": {"a": 4.164, "c": 37.254}, "sites": [["In", "6c", 0, 0, 0.2549], ["Si", "6c", 0, 0, 0.3242], ["Po", "6c", 0, 0, 0.1208]], "relaxed_in": "r²SCAN+rVV10", "starting_structure": "a guess, made by putting other elements into a structure that a learned potential had relaxed, and scaling its cell"}, "values": {"band_gap_eV": 0.49, "gap_type": "direct", "valence_top_at": "zone-boundary point k = (0, 0, 1.5)", "conduction_bottom_at": "zone-boundary point k = (0, 0, 1.5)", "least_direct_gap_eV": 0.49, "band_gap_with_spin_orbit_eV": 0.0}, "ground_state": {"method": "r²SCAN+rVV10", "program": "dft", "energy_above_hull_meV_per_atom": 132, "band_gap_eV": 0.23, "band_gap_with_spin_orbit_eV": 0.0, "magnetic_order": "none"}, "notes_on_the_results": {"notes": ["With the coupling, any gap is under 0.05 eV."]}, "run_times": {"this_property": ["HSE06 single point with band energies, 2 runs (6 atoms, 100 k-points): 14 s (bands at 2 k-points) and 15 s (bands at 3 k-points) on 16 vCPUs (AMD EPYC).", "HSE06+SOC single point with band energies, 7 runs (6 atoms, 100 k-points): from 41 min (bands at 3 k-points) to 3.2 h (bands at 12 k-points) on 16 vCPUs, summing to 12 h.", "Together these used 194 vCPU-hours."]}}